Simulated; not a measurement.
{"formula": "Ti2Se3", "space_group": "P2_1/m", "property": "magnetic moments under pressure", "method": {"name": "r²SCAN, from cells of slightly less and more volume with the shape and atoms relaxed, at 0 K", "program": "dft", "known_error": "In our tests of r²SCAN on three strongly magnetic metals, the net moment's fall with pressure was within 12% of the measured one in two of them, but three times too small in YFe₂, and in 29 crystals whose d ln m/d ln V was 1 or more, another meta-GGA found no magnetic order in half, and typically differed by a factor of two in the rest."}, "notes": ["The remaining notes are on the crystal's structure and ground state.", "Without a U, r²SCAN can turn an insulating sulfide or selenide with moments into a metal, as r²SCAN did GaV₄S₈ in our tests, though most such metals had no gap in HSE06 either.", "r²SCAN can give a metal moments that are too large, or that the real one lacks, and can choose the wrong order."], "values": {"log_moment_slope_with_log_volume": 1.68, "hydrostatic_bulk_modulus_GPa": 55.6}, "structure": {"cell": {"a": 6.478, "b": 3.613, "c": 9.156, "beta": 103.5}, "sites": [["Ti", "2e", 0.1261, 0.25, 0.1476], ["Ti", "2e", 0.2902, 0.25, 0.5029], ["Se", "2e", 0.523, 0.25, 0.3177], ["Se", "2e", 0.7478, 0.25, 0.0023], ["Se", "2e", 0.966, 0.25, 0.6577]], "relaxed_in": "r²SCAN", "starting_structure": "a calculated one from the Open Quantum Materials Database"}, "ground_state": {"method": "r²SCAN", "program": "dft", "energy_above_hull_meV_per_atom": 0, "magnetic_order": "antiferromagnetic"}, "notes_on_the_results": {"notes": ["With 2% less and more volume (steps of 0.02 in ln V), and the shape and atoms relaxed, in the same magnetic order, the pressure changes by +1.18 and −1.04 GPa, which is a bulk modulus of 55.6 GPa. Each 1% of volume changes a by 0.41%, b by 0.29% and c by 0.34%, and the angles too.", "The integral of the spin density's size, which is 0.34 μB per atom, changes by −3.48% when squeezed and by +3.23% when stretched, so d ln m/d ln V is 1.68."]}, "run_times": {"this_property": ["r²SCAN relaxation in a fixed cell, 7 runs (20 atoms, 216 k-points, spin-polarised): from 70 s (2 steps) to 1.8 min (4 steps) on 16 vCPUs (AMD EPYC), summing to 11 min."]}}